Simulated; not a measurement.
{"formula": "Tl2InUTe4", "space_group": "P2/m", "property": "Bader charges", "method": {"name": "r²SCAN+rVV10, with Bader's analysis of the density", "program": "our DFT code", "known_error": "In our tests on over 100 crystals, our DFT code's and VASP's mean charges of an element differed by 0.01 e in the median, and by about 0.3 e at most, in perchlorates, where our DFT code's match a calculation with all the electrons."}, "notes": ["Sites are numbered by element in the order of the structure's list, and are given only where an element's atoms differ by 0.05 e or more.", "A Bader charge is not an oxidation state: in a salt it's usually smaller, and in an alloy it also counts how the atoms share the space.", "Our own script averages the atoms' charges, and gives any maximum of the density on a bond between two like atoms of a non-metal or metalloid to those atoms.", "Electrons between the atoms, as in an electride, count as an atom's unless the density has a maximum there.", "The values leave out spin–orbit coupling.", "The remaining notes are on the crystal's structure and ground state.", "A partly filled 5f shell has several states in r²SCAN, and a calculation can end in one that is up to 0.1 eV per atom above the lowest, with another gap and another ranking of the magnetic orders. In our tests, r²SCAN's volumes for metals with moments on uranium ran from 4% too small to 7% too large.", "DFT can miss strong correlation in the 5f bands of uranium, so the real states at the Fermi level may be quite different.", "r²SCAN+rVV10 can give a metal moments that are too large, or that the real one lacks, and can choose the wrong order."], "caution": "The crystal's structure or ground state is in some doubt; see the notes after the results.", "structure": {"cell": {"a": 7.872, "b": 4.329, "c": 8.44, "beta": 107.71}, "sites": [["Tl", "1a", 0, 0, 0], ["Tl", "1e", 0.5, 0.5, 0], ["In", "1f", 0, 0.5, 0.5], ["U", "1g", 0.5, 0, 0.5], ["Te", "2m", 0.2306, 0, 0.71], ["Te", "2n", 0.2612, 0.5, 0.279]], "relaxed_in": "r²SCAN+rVV10", "starting_structure": "a calculated one from the Alexandria database"}, "values": {"mean_charges_e": {"Tl": 0.46, "In": 0.84, "U": 1.71, "Te": -0.87}, "charges_of_unlike_sites_e": {"Te1": -0.79, "Te2": -0.94}, "mean_basin_volumes_Å3": {"Tl": 32.3, "In": 21.7, "U": 23.8, "Te": 41.0}}, "ground_state": {"method": "r²SCAN+rVV10", "program": "our DFT code", "energy_above_hull_meV_per_atom": 58, "magnetic_order": "antiferromagnetic"}, "notes_on_the_results": {"notes": ["The remaining notes are on the crystal's structure and ground state.", "The ground state's moments on uranium are the spins alone, without the orbital moments that spin–orbit coupling brings. The real moments on uranium, and their order, may be quite different, and in many such metals they vanish."]}, "run_times": {"this_property": ["Our DFT code, r²SCAN+rVV10 single point with Bader charges (16 atoms, 160 k-points, spin-polarised): 10 min on 16 vCPUs (Intel Xeon)."]}}